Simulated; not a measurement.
{"formula": "KSb4F13", "space_group": "I-4", "property": "effective masses", "method": {"name": "r²SCAN without spin–orbit coupling or phonons, as the bare bands' conductivity masses, averaged over each edge's carriers at 300 K", "program": "The DFT code and BoltzTraP2 26.3.1", "known_error": "We have no test on bands as narrow as its holes', whose masses depend strongly on the functional, and whose real carriers often hop as small polarons, while in our tests the electrons' masses of 12 semiconductors were 8% off HSE06's."}, "notes": ["A carrier's mass is the harmonic mean over directions.", "The distance to the next band is the least at one k-point, among the states within 0.1 eV of the edge.", "Spin–orbit coupling on its heavy atoms can change the masses markedly.", "Coordinates of k are in the reciprocal axes of the conventional cell.", "The remaining notes are on the crystal's structure and ground state.", "The gap of a halide in r²SCAN is typically 25 to 35% too narrow, by our tests."], "structure": {"cell": {"a": 9.551, "c": 6.371}, "sites": [["K", "2a", 0, 0, 0], ["Sb", "8g", 0.0241, 0.2979, 0.497], ["F", "2c", 0, 0.5, 0.25], ["F", "8g", 0.0709, 0.8501, 0.6633], ["F", "8g", 0.0846, 0.3675, 0.9032], ["F", "8g", 0.0959, 0.7701, 0.2713]], "relaxed_in": "r²SCAN", "starting_structure": "a calculated one from the Materials Project"}, "values": {"electron_mass_mₑ": 2.0, "electron_masses_by_direction_mₑ": {"in the ab plane": 2.4, "along c": 1.5}, "electron_density_of_states_mass_mₑ": 3.1, "effective_density_of_conduction_states_at_300_K_per_cm3": 1.4e+20, "conduction_bottom_at": "near k = (0, 0, 0.59)", "distance_to_the_next_conduction_band_eV": 0.36, "hole_mass_mₑ": 6.8, "hole_masses_by_direction_mₑ": {"in the ab plane": 7.3, "along c": 6.0}, "hole_density_of_states_mass_mₑ": 7.5, "effective_density_of_valence_states_at_300_K_per_cm3": 5.2e+20, "valence_top_at": "Γ", "distance_to_the_next_valence_band_eV": 0.15}, "ground_state": {"method": "r²SCAN", "program": "dft", "energy_above_hull_meV_per_atom": 0, "magnetic_order": "none"}, "run_times": {"this_property": ["r²SCAN single point with band energies, 2 runs (18 atoms, 32 k-points): 9 s (bands at 2 k-points) and 19 s (bands at 31 k-points) on 4 vCPUs (AMD EPYC).", "r²SCAN single point with band energies, 4 runs (18 atoms, 32 k-points): from 22 s (bands at 223 k-points) to 35 s (bands at 210 k-points) on 16 vCPUs (AMD EPYC), summing to 1.8 min.", "BoltzTraP2, band interpolation and Boltzmann transport (18 atoms, 5 bands, 424 irreducible k-points): 5 s on 4 vCPUs (AMD EPYC).", "Together these used 31 vCPU-minutes."]}}